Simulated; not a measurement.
{"formula": "RbCd(NO2)3", "space_group": "R3", "property": "Raman spectrum", "method": {"name": "harmonic modes at Γ, from force constants, Born charges and Raman tensors by perturbation theory in r²SCAN, with Placzek's formula for a powder's areas at 532 nm and 300 K, off resonance", "program": "The DFT code, with our own scripts for the modes, their symmetries and their areas", "known_error": "In our tests on 40 insulators, half of 110 measured Raman lines were met within 1.4%, and nine in ten within 7%; the line of largest area was the one that is measured strongest in 8 of 10 crystals (whose spectra we took from memory), and no efficiency was set against a measured one."}, "notes": ["Strongest means of largest area. Widths aren't calculated, and a narrow line may stand taller.", "Only a few kinds of bond are examined in naming a mode's motion, so it may also stretch others.", "Stability away from Γ wasn't calculated.", "The remaining notes are on the crystal's structure and ground state.", "The gap in r²SCAN is typically 20 to 30% too narrow, by our tests."], "caution": "Some of these results are doubtful; see the notes after them.", "structure": {"cell": {"a": 7.627, "c": 9.189}, "sites": [["Rb", "3a", 0, 0, 0], ["Cd", "3a", 0, 0, 0.4649], ["N", "9b", 0.1719, 0.3877, 0.3082], ["O", "9b", 0.0032, 0.2339, 0.2833], ["O", "9b", 0.1091, 0.7329, 0.4137]], "relaxed_in": "r²SCAN", "starting_structure": "a measured one from the Crystallography Open Database"}, "values": {"lines_allowed_by_symmetry": 20, "strongest_line_cm-1": 119, "strongest_line_percent_of_area": 16, "strongest_line_efficiency_1e-9_per_cm_per_sr": 99, "total_efficiency_1e-9_per_cm_per_sr": 610, "lines": [{"frequency_cm-1": 66, "symmetry": "E", "area_percent_of_strongest": 20, "kinetic_energy_and_motion": "Rb 62%, Cd 23%"}, {"frequency_cm-1": 73, "symmetry": "A", "area_percent_of_strongest": 8, "kinetic_energy_and_motion": "Rb 66%, Cd 21%"}, {"frequency_cm-1": 91, "symmetry": "E", "area_percent_of_strongest": 52, "kinetic_energy_and_motion": "O 70%, N 16%; shifts NO₂ groups"}, {"frequency_cm-1": 96, "symmetry": "A", "area_percent_of_strongest": 39, "kinetic_energy_and_motion": "O 78%, N 16%; shifts NO₂ groups"}, {"frequency_cm-1": 119, "symmetry": "E", "area_percent_of_strongest": 100, "kinetic_energy_and_motion": "O 79%; turns NO₂ groups"}, {"frequency_cm-1": 136, "symmetry": "E", "area_percent_of_strongest": 43, "kinetic_energy_and_motion": "O 63%, N 26%; shifts NO₂ groups"}, {"frequency_cm-1": 137, "symmetry": "A", "area_percent_of_strongest": 14, "kinetic_energy_and_motion": "O 51%, Cd 28%, N 19%"}, {"frequency_cm-1": 144, "symmetry": "A", "area_percent_of_strongest": 78, "kinetic_energy_and_motion": "O 81%; turns NO₂ groups"}, {"frequency_cm-1": 161, "symmetry": "A", "area_percent_of_strongest": 4, "kinetic_energy_and_motion": "O 88%; turns NO₂ groups"}, {"frequency_cm-1": 172, "symmetry": "E", "area_percent_of_strongest": 14, "kinetic_energy_and_motion": "O 83%; turns NO₂ groups"}, {"frequency_cm-1": 232, "symmetry": "E", "area_percent_of_strongest": 18, "kinetic_energy_and_motion": "O 68%, N 22%; shifts NO₂ groups"}, {"frequency_cm-1": 255, "symmetry": "A", "area_percent_of_strongest": 14, "kinetic_energy_and_motion": "O 70%, N 20%; shifts NO₂ groups"}, {"frequency_cm-1": 398, "symmetry": "A", "area_percent_of_strongest": 33, "kinetic_energy_and_motion": "N 68%, O 31%; turns NO₂ groups"}, {"frequency_cm-1": 403, "symmetry": "E", "area_percent_of_strongest": 29, "kinetic_energy_and_motion": "N 69%, O 31%; turns NO₂ groups"}, {"frequency_cm-1": 859, "symmetry": "E", "area_percent_of_strongest": 25, "kinetic_energy_and_motion": "O 80%, N 20%; bends NO₂ groups"}, {"frequency_cm-1": 861, "symmetry": "A", "area_percent_of_strongest": 70, "kinetic_energy_and_motion": "O 80%, N 20%; bends NO₂ groups"}, {"frequency_cm-1": 1297, "symmetry": "E", "area_percent_of_strongest": 14, "kinetic_energy_and_motion": "N 61%, O 39%; stretches N–O antisymmetrically"}, {"frequency_cm-1": 1312, "symmetry": "A", "area_percent_of_strongest": 7, "kinetic_energy_and_motion": "N 62%, O 38%; stretches N–O antisymmetrically"}, {"frequency_cm-1": 1381, "symmetry": "A", "area_percent_of_strongest": 11, "kinetic_energy_and_motion": "N 54%, O 46%; stretches N–O"}, {"frequency_cm-1": 1382, "symmetry": "E", "area_percent_of_strongest": 24, "kinetic_energy_and_motion": "N 55%, O 45%; stretches N–O"}], "optical_modes_by_where_symmetry_allows_them": {"Raman and infrared": "10A + 10E"}, "mean_electronic_permittivity": 2.76}, "ground_state": {"method": "r²SCAN", "program": "dft", "energy_above_hull_meV_per_atom": 98, "magnetic_order": "none"}, "notes_on_the_results": {"notes": ["The line at 144 cm⁻¹ is 78% as strong as the strongest, so the calculation's error could make them change places.", "For the three strongest lines, the sites with at least 15% of the kinetic energy are: O2 (55%) and O1 (24%) in the E line at 119 cm⁻¹; O1 (74%) in the A line at 144 cm⁻¹; O1 (42%), O2 (38%) and N (20%) in the A line at 861 cm⁻¹. An element's sites are numbered in the structure's order.", "With a least direct gap of only 2.73 eV in r²SCAN, the Raman strengths are rough, and in our test a gap of 1.2 eV gave ZnO the wrong strongest line. They grow fast as a gap narrows, so any error in the gap shows in them, and a laser of 2.33 eV that is near the real gap, or above it, gives other strengths, by resonance.", "Polar modes are given at their transverse frequencies, with only the Raman area that is scattered within about 15 cm⁻¹ of those. Their longitudinal and oblique waves scatter at other frequencies, up to 1397 cm⁻¹, and are left out of the lines, the total and the shares.", "The remaining notes are on the crystal's structure and ground state.", "Learned potentials relaxed some other structures of this formula and put them higher, and DFT didn't calculate them, so one may still be lower."]}, "run_times": {"this_property": ["r²SCAN DFPT Γ-point phonons, permittivity and Born charges with their ground state (11 atoms, 108 k-points, further k-points of its own for the field's response): 21 s on 16 vCPUs (Intel Xeon).", "r²SCAN DFPT Raman tensors and χ⁽²⁾ with their ground state (11 atoms, 5×5×5 k-mesh, further k-points of its own for the field's response): 25 s on 16 vCPUs (AMD EPYC).", "Together these used 12 vCPU-minutes."]}}